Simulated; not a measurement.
{"material": "amorphous SiO₂/largely crystalline HfO₂ with an oxide layer of 75% Al and 25% Lu", "family": "dipole layers between amorphous silica and largely crystalline hafnia", "design": {"dopant": "Al", "codopant": "Lu", "share": 25}, "added_cations_1e14_per_cm2": {"Al": 5.44, "Lu": 1.81}, "method": "Learned potentials made this structure. NEP89 quenched the two films, and PET-MAD relaxed them, and then, with every mass set to 25 u, melted the middle of the stack at 5000 K, held it at 3200 K for 4.5 ps, cooled it to 1400 K in 9 ps and then to 100 K, and relaxed it. r²SCAN at 500 eV (PAW, Γ point, dipole correction) then relaxed it for up to 12 steps, towards 0.12 eV/Å. Atoms tagged 0 stayed where the potentials put them, and those tagged 2 moved as one body. The undoped stacks' and crystalline oxides' values were calculated beforehand in the DFT code, with the same PAW files. A threshold shift is the vacuum step of a blank, which is the same stack with a layer of HfO₂, less this stack's.", "check_against_measurements": "This method missed its check: for six elements, differences between mean shifts were 0.32 V off, where 0.25 was allowed and predicting no change gives 0.44. That supports a large change's direction, and not its size. The other quantities are unchecked. Measured with Al alone, in other stacks: +40 mV for each 10¹⁴/cm² (Suarez-Segovia et al., IEEE Electron Device Letters), and +0.12 V for 0.56 nm of its oxide (Zheng et al., IEEE Transactions on Electron Devices, 2022). No measured shift was compared for Lu.", "limits": "There is no silicon channel, gate metal or fixed charge, and the layer was put at the interface by hand. The potentials have no explicit long-range electrostatics. PET-MAD's energies favour large dipoles more than r²SCAN's do, so it probably exaggerates differences between layers. The slab's free faces can set its gap. The melt's height is fixed by an assumed volume for each oxide, which the added thickness mostly repeats.", "note": "This is one small glass. Its step scatters from glass to glass by 0.6 to 1.2 V, depending on the layer, so only the mean of many is a prediction. A state's shares are as the DFT code divides it among the atoms, and another division would give other shares.", "zero_of_the_shifts": "The blank only adds HfO₂ to HfO₂, which should shift nothing, yet its vacuum step lies 0.26 ± 0.05 V from that of the stack with no layer, for an unknown cause. So the zero of these shifts is unsure by about that much, and those from the blank were mostly more negative than the measured ones. This layer's mean shift is negative from the blank and positive from the stack with no layer, so the calculation doesn't show which way it moves a threshold.", "threshold_shift_of_all_cells_V": {"mean": -0.041, "standard_error": 0.077, "cells": 127, "mean_from_the_stack_with_no_layer": 0.223}, "r2SCAN": {"vacuum_step_hafnia_less_silica_eV": -0.256, "slab_gap_eV": 3.871, "highest_filled_state_shares": {"O": 0.88, "Si": 0.01, "Hf": 0.01, "Al": 0.01, "Lu": 0.1}, "lowest_empty_state_shares": {"O": 0.6, "Si": 0.12, "Hf": 0.21, "Al": 0.04, "Lu": 0.03}, "threshold_shift_V": -1.366, "largest_force_left_eV_per_angstrom": 2.79, "dopants": {"Al": {"effective_coordination_number": 4.1, "oxygen_bond_angstrom": 1.773, "share_of_its_oxygens_on_Si": 0.3, "share_of_its_oxygens_on_Hf": 0.65}, "Lu": {"effective_coordination_number": 4.92, "oxygen_bond_angstrom": 2.184, "share_of_its_oxygens_on_Si": 0.67, "share_of_its_oxygens_on_Hf": 0.11}}, "Si_O_Si_bridges": 41, "oxygens_on_one_Si": 13, "O_O_bonds": 0}, "structure_from_the_learned_potentials": {"cell_angstrom": [10.5, 10.5, 28.0], "elements": "O Si O Si O O O Si Si Si Si O O O O O O O Si O O O O O O O O Si Si O O O Si Si Si Si O O O O O Si O Si Si O O Si O O O Si Si Si O O Si O O O O O O O O O O Si Si O O Si O O O O Hf O Hf O Hf O O O O O O O Hf O O O O Hf O Hf Hf Hf Hf Hf O O O O O O O O Hf Hf O O O O O O O O Hf Hf O O Hf O Hf O O Hf O Hf O Hf O O Hf O Hf O Hf Hf O Hf O O Al Al Al O O O Lu O O O O O O Al Al O Al Lu O O", "tags": "11100011011101111000110011011101001011001111000111100000000100000100000112211211111112122112122122112222121111211122211212222222211211212212112211111111111111111111", "positions_angstrom": [[0.88, 1.638, 12.479], [2.792, 7.28, 15.414], [6.194, 2.988, 9.295], [8.991, 2.382, 6.154], [5.299, 9.043, 7.054], [9.316, 6.219, 5.068], [0.605, 5.042, 11.661], [7.808, 2.131, 11.792], [4.609, 7.704, 7.637], [1.772, 5.709, 10.765], [6.044, 2.996, 14.156], [1.326, 9.572, 11.648], [9.418, 9.768, 7.416], [8.597, 1.237, 12.903], [6.97, 5.506, 9.361], [3.218, 6.046, 11.451], [4.471, 5.075, 9.179], [3.86, 3.095, 7.942], [1.38, 1.75, 6.513], [6.755, 5.609, 5.061], [3.142, 0.51, 13.07], [4.578, 7.546, 9.316], [10.026, 8.776, 5.067], [5.055, 3.831, 5.802], [5.507, 5.13, 11.274], [7.825, 1.461, 10.303], [8.08, 2.36, 7.508], [4.646, 6.654, 10.746], [9.498, 4.994, 11.31], [8.697, 6.004, 12.22], [10.437, 7.407, 7.266], [6.392, 4.563, 14.014], [5.292, 5.45, 5.734], [2.692, 6.386, 6.085], [2.453, 0.51, 9.058], [8.342, 5.941, 8.694], [5.232, 7.525, 11.943], [9.467, 5.331, 9.698], [0.071, 2.704, 6.427], [8.96, 0.892, 5.45], [2.012, 4.568, 9.613], [1.965, 0.576, 11.97], [1.385, 7.188, 10.238], [1.028, 8.762, 10.283], [9.948, 10.167, 5.918], [8.339, 5.241, 7.253], [8.464, 3.611, 5.235], [7.222, 1.767, 8.797], [6.4, 2.422, 12.597], [2.53, 1.123, 10.536], [6.992, 2.351, 15.335], [4.161, 2.634, 6.42], [5.199, 0.071, 7.568], [8.218, 5.172, 5.634], [0.951, 0.298, 5.915], [2.693, 2.35, 5.748], [10.4, 7.28, 5.635], [2.547, 5.174, 7.179], [3.906, 0.121, 8.547], [9.994, 8.771, 9.782], [8.208, 7.57, 8.535], [5.4, 6.366, 7.101], [3.919, 6.022, 5.051], [6.625, 0.3, 8.276], [1.715, 1.569, 8.077], [1.746, 9.558, 9.069], [4.995, 1.237, 6.442], [9.597, 8.398, 8.266], [3.162, 4.442, 8.506], [3.12, 7.67, 6.979], [1.366, 6.71, 5.234], [5.858, 4.486, 9.81], [4.46, 2.902, 14.669], [1.961, 9.706, 22.944], [1.962, 6.208, 22.949], [5.321, 4.419, 17.07], [4.053, 4.443, 18.818], [1.959, 2.706, 22.945], [6.92, 9.687, 17.754], [7.883, 4.735, 17.562], [4.248, 0.909, 18.776], [3.077, 6.168, 19.076], [3.001, 2.514, 19.117], [2.716, 4.022, 17.294], [5.404, 8.128, 17.196], [4.366, 4.459, 20.935], [0.08, 8.509, 17.094], [9.615, 4.464, 20.934], [3.112, 7.957, 22.52], [5.551, 9.652, 19.301], [0.375, 9.71, 19.267], [9.619, 7.956, 20.936], [10.277, 6.191, 19.165], [3.108, 0.957, 22.517], [6.886, 0.959, 21.132], [6.599, 6.245, 17.244], [0.526, 9.706, 21.415], [5.776, 6.208, 21.419], [4.033, 7.855, 18.789], [9.59, 8.094, 18.807], [9.612, 0.963, 20.932], [1.641, 4.459, 21.13], [9.652, 9.71, 22.883], [9.65, 2.711, 22.885], [1.94, 2.933, 15.148], [9.654, 6.208, 22.891], [8.526, 0.45, 17.004], [9.386, 9.218, 14.651], [1.676, 9.809, 17.359], [9.52, 4.357, 18.736], [6.89, 4.46, 21.129], [1.331, 7.35, 14.811], [0.3, 2.815, 19.371], [0.122, 3.769, 17.137], [4.362, 0.958, 20.935], [7.213, 6.208, 22.948], [4.403, 9.709, 22.893], [1.62, 10.13, 15.382], [6.719, 2.844, 17.492], [8.357, 0.959, 22.517], [3.054, 9.676, 18.888], [4.403, 6.206, 22.888], [8.362, 7.957, 22.519], [1.646, 7.958, 21.129], [3.108, 4.456, 22.519], [7.21, 2.71, 22.946], [6.893, 7.957, 21.131], [5.772, 2.709, 21.419], [7.212, 9.707, 22.946], [9.594, 0.922, 18.771], [10.036, 1.629, 14.989], [5.774, 9.707, 21.42], [8.315, 2.556, 18.719], [8.348, 9.802, 19.184], [0.523, 2.709, 21.416], [5.928, 0.992, 17.58], [8.36, 4.459, 22.518], [1.637, 0.958, 21.128], [8.444, 0.308, 14.995], [0.525, 6.209, 21.419], [5.547, 2.857, 19.219], [2.774, 1.074, 14.94], [4.368, 7.964, 20.938], [4.4, 2.708, 22.887], [3.357, 4.021, 15.664], [10.263, 7.898, 15.422], [1.566, 2.783, 18.05], [7.852, 7.708, 17.853], [3.39, 5.706, 15.107], [9.919, 3.904, 14.103], [4.991, 6.15, 13.507], [3.401, 0.782, 16.859], [6.353, 6.797, 15.178], [8.896, 3.418, 11.651], [4.05, 8.052, 14.624], [0.823, 1.175, 17.605], [9.218, 6.54, 15.635], [0.203, 3.187, 15.515], [5.583, 8.383, 15.424], [5.628, 6.212, 19.083], [10.023, 2.287, 13.274], [8.409, 5.447, 14.188], [6.665, 9.732, 15.523], [2.81, 7.901, 16.943]]}, "structure_after_r2SCAN": {"cell_angstrom": [10.5, 10.5, 28.0], "elements": "O Si O Si O O O Si Si Si Si O O O O O O O Si O O O O O O O O Si Si O O O Si Si Si Si O O O O O Si O Si Si O O Si O O O Si Si Si O O Si O O O O O O O O O O Si Si O O Si O O O O Hf O Hf O Hf O O O O O O O Hf O O O O Hf O Hf Hf Hf Hf Hf O O O O O O O O Hf Hf O O O O O O O O Hf Hf O O Hf O Hf O O Hf O Hf O Hf O O Hf O Hf O Hf Hf O Hf O O Al Al Al O O O Lu O O O O O O Al Al O Al Lu O O", "tags": "11100011011101111000110011011101001011001111000111100000000100000100000112211211111112122112122122112222121111211122211212222222211211212212112211111111111111111111", "positions_angstrom": [[1.581, 1.362, 12.672], [3.875, 6.942, 15.027], [6.212, 2.839, 9.214], [8.991, 2.382, 6.154], [5.299, 9.043, 7.054], [9.316, 6.219, 5.068], [0.581, 5.196, 11.651], [8.317, 1.882, 11.642], [4.609, 7.704, 7.637], [1.781, 5.725, 10.722], [6.81, 2.523, 14.069], [1.645, 9.373, 11.537], [9.418, 9.768, 7.416], [9.31, 1.002, 12.611], [7.021, 5.347, 9.444], [3.246, 6.07, 11.339], [4.531, 5.105, 9.374], [3.86, 3.095, 7.942], [1.38, 1.75, 6.513], [6.755, 5.609, 5.061], [3.816, 0.125, 12.748], [4.365, 7.678, 9.242], [10.026, 8.776, 5.067], [5.055, 3.831, 5.802], [5.666, 4.143, 11.544], [8.12, 1.357, 10.12], [8.08, 2.36, 7.508], [4.5, 6.579, 10.434], [9.509, 4.906, 11.239], [8.526, 5.686, 12.228], [10.437, 7.407, 7.266], [7.284, 4.042, 14.0], [5.292, 5.45, 5.734], [2.692, 6.386, 6.085], [2.442, 0.469, 8.995], [8.342, 5.941, 8.694], [5.764, 6.872, 11.405], [9.514, 5.376, 9.663], [0.071, 2.704, 6.427], [8.96, 0.892, 5.45], [2.015, 4.526, 9.612], [2.458, 0.288, 11.904], [1.421, 7.134, 10.047], [1.115, 8.705, 10.169], [9.948, 10.167, 5.918], [8.339, 5.241, 7.253], [8.464, 3.611, 5.235], [7.292, 1.705, 8.777], [6.963, 1.897, 12.536], [2.612, 1.015, 10.461], [7.797, 1.787, 15.149], [4.161, 2.634, 6.42], [5.199, 0.071, 7.568], [8.218, 5.172, 5.634], [0.951, 0.298, 5.915], [2.693, 2.35, 5.748], [10.4, 7.28, 5.635], [2.547, 5.174, 7.179], [3.906, 0.121, 8.547], [10.038, 8.75, 9.782], [8.208, 7.57, 8.535], [5.4, 6.366, 7.101], [3.919, 6.022, 5.051], [6.625, 0.3, 8.276], [1.715, 1.569, 8.077], [1.707, 9.537, 8.916], [4.995, 1.237, 6.442], [9.597, 8.398, 8.266], [3.162, 4.442, 8.506], [3.12, 7.67, 6.979], [1.366, 6.71, 5.234], [5.973, 4.243, 9.97], [5.246, 2.452, 14.552], [2.955, 9.314, 22.669], [2.956, 5.816, 22.674], [6.368, 4.014, 16.923], [5.025, 4.024, 18.556], [2.953, 2.313, 22.67], [7.916, 9.245, 17.547], [8.954, 4.35, 17.112], [5.218, 0.509, 18.496], [4.069, 5.774, 18.741], [3.971, 2.12, 18.83], [3.716, 3.628, 17.005], [6.409, 7.673, 16.982], [5.36, 4.066, 20.66], [1.088, 8.176, 16.782], [10.61, 4.072, 20.659], [4.106, 7.564, 22.245], [6.526, 9.231, 19.042], [1.391, 9.339, 18.979], [10.613, 7.564, 20.66], [11.298, 5.804, 18.895], [4.102, 0.564, 22.242], [7.881, 0.566, 20.856], [7.566, 5.809, 17.101], [1.52, 9.314, 21.14], [6.771, 5.816, 21.144], [5.01, 7.47, 18.529], [10.63, 7.697, 18.505], [10.606, 0.57, 20.657], [2.635, 4.066, 20.855], [10.646, 9.318, 22.608], [10.644, 2.318, 22.61], [2.756, 2.617, 14.871], [10.648, 5.816, 22.616], [9.468, 0.036, 16.788], [10.391, 8.996, 14.266], [2.668, 9.451, 17.088], [10.502, 3.979, 18.463], [7.885, 4.067, 20.854], [2.458, 7.155, 14.394], [1.29, 2.448, 19.093], [1.136, 3.458, 16.896], [5.356, 0.565, 20.66], [8.207, 5.815, 22.673], [5.397, 9.317, 22.618], [2.444, 9.811, 15.117], [7.696, 2.403, 17.252], [9.352, 0.566, 22.242], [4.036, 9.282, 18.625], [5.397, 5.813, 22.613], [9.356, 7.565, 22.244], [2.64, 7.565, 20.854], [4.102, 4.063, 22.244], [8.204, 2.318, 22.671], [7.887, 7.564, 20.856], [6.767, 2.317, 21.144], [8.206, 9.314, 22.67], [10.584, 0.534, 18.506], [10.673, 1.431, 14.889], [6.768, 9.314, 21.145], [9.308, 2.195, 18.46], [9.368, 9.382, 18.946], [1.517, 2.316, 21.141], [6.905, 0.56, 17.362], [9.354, 4.066, 22.243], [2.631, 0.565, 20.853], [9.287, -0.062, 14.792], [1.519, 5.817, 21.144], [6.524, 2.429, 18.966], [3.593, 0.748, 14.644], [5.362, 7.571, 20.663], [5.394, 2.315, 22.612], [4.168, 3.68, 15.337], [11.412, 7.768, 15.016], [2.54, 2.416, 17.756], [8.882, 7.262, 17.628], [4.392, 5.338, 14.764], [10.698, 3.637, 13.897], [6.168, 5.642, 13.084], [4.329, 0.38, 16.556], [7.448, 6.348, 15.061], [9.216, 3.282, 11.467], [5.196, 7.624, 14.261], [1.781, 0.815, 17.324], [10.478, 6.346, 15.171], [1.059, 2.911, 15.274], [6.627, 7.891, 15.219], [6.622, 5.822, 18.908], [10.628, 2.03, 13.179], [9.265, 5.199, 14.269], [7.649, 9.271, 15.334], [3.862, 7.572, 16.564]]}, "run_times": ["melt and quench of 2 cells with the learned potential PET-MAD, 64 runs (164 atoms): 2,126 to 6,002 s each on 4 vCPUs (AMD EPYC, Intel Xeon).", "r²SCAN relaxation, 128 runs (164 atoms): 113 to 1,000 s each on 16 vCPUs (AMD EPYC, Intel Xeon).", "HSE06 single point, 4 runs (164 atoms): 379 to 558 s each on 16 vCPUs (AMD EPYC)."]}